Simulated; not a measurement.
{"formula": "Sc3Ge5", "space_group": "Fdd2", "property": "electric field gradients and quadrupole couplings", "method": {"name": "r²SCAN", "program": "dft", "known_error": "In our tests on 74 crystals, 83 quadrupole couplings of various elements lay typically 10% from the measured ones, and within 25% four times in five, though small ones can be far off."}, "notes": ["The gradients are for atoms at rest. Vzz is the tensor's principal value of largest size. A coupling is the size of eQVzz/h, for the isotope's tabulated quadrupole moment Q (Stone, IAEA, INDC(NDS)-0833, 2021). A site's number counts its element's sites in the structure's order."], "caution": "Some of these results are doubtful; see the notes after them.", "values": {"sites": {"Sc1": {"Vzz_1e21_V_per_m2": 1.66, "asymmetry": 0.85, "Vzz_axis": "along b", "isotope": "45Sc", "quadrupole_coupling_size_MHz": 8.84, "highest_NQR_line_MHz": 1.75}, "Sc2": {"Vzz_1e21_V_per_m2": -1.42, "asymmetry": 0.84, "Vzz_axis": "towards a neighbouring Ge", "isotope": "45Sc", "quadrupole_coupling_size_MHz": 7.55, "highest_NQR_line_MHz": 1.5}, "Ge1": {"Vzz_1e21_V_per_m2": 11.3, "asymmetry": 0.8, "isotope": "73Ge", "quadrupole_coupling_size_MHz": 53.7, "highest_NQR_line_MHz": 8.46}, "Ge2": {"Vzz_1e21_V_per_m2": -8.5, "asymmetry": 0.57, "isotope": "73Ge", "quadrupole_coupling_size_MHz": 40.3, "highest_NQR_line_MHz": 6.54}, "Ge3": {"Vzz_1e21_V_per_m2": -15.0, "asymmetry": 0.77, "isotope": "73Ge", "quadrupole_coupling_size_MHz": 71.0, "highest_NQR_line_MHz": 11.2}}}, "structure": {"cell": {"a": 5.472, "b": 16.42, "c": 13.307}, "sites": [["Sc", "8a", 0, 0, 0], ["Sc", "16b", 0.0088, 0.1689, 0.5071], ["Ge", "8a", 0, 0, 0.4584], ["Ge", "16b", 0.0092, 0.3362, 0.5872], ["Ge", "16b", 0.0614, 0.1856, 0.9017]], "relaxed_in": "r²SCAN", "starting_structure": "a guess, made by putting other elements into another crystal's structure, and relaxing or resizing it with learned potentials"}, "ground_state": {"method": "r²SCAN", "program": "dft", "energy_above_hull_meV_per_atom": 61, "magnetic_order": "none"}, "notes_on_the_results": {"notes": ["At Ge1, Ge2 and Ge3, a coarser mesh of k-points may change the gradient by up to a quarter, or by 0.04 × 10²¹ V/m² where it is small.", "Where the asymmetry is near 1, Vzz's sign and axis say little."]}, "run_times": {"this_property": ["r²SCAN single point with electric field gradients, 2 runs (16 atoms): 24 s (324 k-points) and 40 s (648 k-points) on 16 vCPUs (AMD EPYC)."]}}